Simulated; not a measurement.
{"formula": "Ag2Au3", "space_group": "P4/m", "property": "optical response and colour of a metal", "method": {"name": "r²SCAN", "program": "dft", "known_error": "In our tests on 21 metals, its reflectance near 633 nm missed the measured one by 4 percentage points in the median, but by 19 to 28 in copper, TiN and AuAl₂, and in an earlier test by 38 in VN."}, "notes": ["The spectrum is that of independent particles, without local fields or spin–orbit coupling. The free electrons' damping isn't calculated, but taken as 0.1 eV. The transitions between bands are smeared by 0.1 eV, and their lifetimes, which would smooth peaks and dips, are left out.", "A reflectance is a flat surface's at normal incidence, and the colour is that of its mirror reflection in daylight. They and ε are means over polarisations. The film is free-standing and has that mean ε, and the sunlight is AM1.5G. The sphere is far smaller than the wavelength, and a value for a range is a mean over photon energy. The dip is the lowest clear local minimum from 390 to 750 nm, and its place is only rough.", "r²SCAN puts the filled d bands of Ag and Au too high, so any transitions from them begin too low, in a true metal by some tenths of an eV.", "The lowest plasmon is taken as the first energy at which ε₁ rises through zero with an ε₂ under 2, or under 5 if that zero is sharp."], "structure": {"cell": {"a": 6.458, "c": 4.169}, "sites": [["Ag", "4j", 0.2002, 0.4002, 0], ["Au", "1a", 0, 0, 0], ["Au", "1d", 0.5, 0.5, 0.5], ["Au", "4k", 0.1006, 0.699, 0.5]], "relaxed_in": "r²SCAN", "starting_structure": "a calculated one from the Alexandria database"}, "values": {"unscreened_plasma_energy_of_free_electrons_eV": 7.85, "least_unscreened_plasma_energy_over_polarisations_eV": 7.67, "polarisation_of_plasmon_and_onset": "none, as they are those of the mean ε", "lowest_plasmon_eV": null, "interband_onset_eV": null, "reflectance_percent": {"450 nm": 37, "550 nm": 86, "633 nm": 93, "650 nm": 93}, "permittivity_at_633_nm": {"ε1": -15, "ε2": 2.2}, "dip_in_reflectance": {"wavelength_nm": 450, "reflectance_percent": 37}, "interband_ε2": {"0.5 eV": 43, "0.75 eV": 17, "1 eV": 13, "1.25 eV": 6.2, "1.5 eV": 3.1, "2 eV": 1.3, "3 eV": 7.6, "5 eV": 4.4}, "plasmonic_quality_−ε1/ε2_at_633_nm": 6.7, "colour_CIELAB": {"L*": 92, "a*": -2, "b*": 39, "C*": 39}, "sunlight_absorbed_by_an_opaque_piece_percent": 17, "daylight_through_a_10_nm_film_percent": 64, "width_of_hyperbolic_range_eV": 0.0, "absorption_of_a_small_sphere_in_water_um2_per_um3": {"400 to 700 nm": 35, "700 to 1350 nm": 0.83}, "mean_interband_ε2_from_800_to_2500_nm": 13}, "ground_state": {"method": "r²SCAN", "program": "dft", "energy_above_hull_meV_per_atom": 0, "magnetic_order": "none"}, "notes_on_the_results": {"notes": ["The free electrons' plasma energy is 7.85 eV (7.9 across c and 7.7 along c). The mean ε₁ first rises through zero at 5.90 eV, but with an ε₂ of 3.4 that is too damped to count as a plasmon. With such a loss a zero counts only if its width is under a fifth of its energy, and this one's width is more than that energy. The mean ε has no plasmon up to 24 eV.", "Up to 8 eV, the mean ε₂ of the transitions between bands has a local peak of 7.6 at 3.0 eV. It is already over 1 at 0.3 eV, the lowest energy that is looked at, so no onset is given.", "At 633 nm, depending on the polarisation, it reflects 94% across c and 90% along c, a contrast of 4 points.", "Between 0.5 and 5 eV, a small sphere of it in water absorbs with its most prominent peak at 2.43 eV, where its cross-section for each volume is 89 μm² per μm³ and ε is −4.1 + 2.6i for the polarisation that absorbs most. The sphere's plasmon needs ε₁ near −3.5 and a small ε₂.", "From 5.78 eV to 5.96 eV, ε₁ is negative for one polarisation and positive for another. But to count as hyperbolic it has to be larger in size than ε₂ in both, and no such range is 0.05 eV wide. Within that stretch it comes nearest at 5.87 eV, where ε is −0.10 + 3.4i across c and 0.11 + 3.6i along c."]}, "run_times": {"this_property": ["r²SCAN single point with independent-particle optics (10 atoms, 350 k-points, 175-point k-mesh for the optics, 150 bands, k·p interpolation between the k-points): 2.4 min on 4 vCPUs (Intel Xeon)."]}}